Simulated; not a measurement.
{"material": "amorphous SiO₂/largely crystalline HfO₂ with an oxide layer of 75% B and 25% Li", "family": "dipole layers between amorphous silica and largely crystalline hafnia", "design": {"dopant": "Li", "codopant": "B", "share": 75}, "added_cations_1e14_per_cm2": {"B": 5.44, "Li": 1.81}, "method": "Learned potentials made this structure. NEP89 quenched the two films, and PET-MAD relaxed them, and then, with every mass set to 25 u, melted the middle of the stack at 5000 K, held it at 3200 K for 4.5 ps, cooled it to 1400 K in 9 ps and then to 100 K, and relaxed it. r²SCAN at 500 eV (PAW, Γ point, dipole correction) then relaxed it for up to 12 steps, towards 0.12 eV/Å. Atoms tagged 0 stayed where the potentials put them, and those tagged 2 moved as one body. The undoped stacks' and crystalline oxides' values were calculated beforehand in the DFT code, with the same PAW files. A threshold shift is the vacuum step of a blank, which is the same stack with a layer of HfO₂, less this stack's.", "check_against_measurements": "This method missed its check: for six elements, differences between mean shifts were 0.32 V off, where 0.25 was allowed and predicting no change gives 0.44. That supports a large change's direction, and not its size. The other quantities are unchecked. No measured shift was compared for B. No measured shift was compared for Li.", "limits": "There is no silicon channel, gate metal or fixed charge, and the layer was put at the interface by hand. The potentials have no explicit long-range electrostatics. PET-MAD's energies favour large dipoles more than r²SCAN's do, so it probably exaggerates differences between layers. The slab's free faces can set its gap. The melt's height is fixed by an assumed volume for each oxide, which the added thickness mostly repeats.", "note": "This is one small glass. Its step scatters from glass to glass by 0.6 to 1.2 V, depending on the layer, so only the mean of many is a prediction. A state's shares are as the DFT code divides it among the atoms, and another division would give other shares.", "zero_of_the_shifts": "The blank only adds HfO₂ to HfO₂, which should shift nothing, yet its vacuum step lies 0.26 ± 0.05 V from that of the stack with no layer, for an unknown cause. So the zero of these shifts is unsure by about that much, and those from the blank were mostly more negative than the measured ones.", "threshold_shift_of_all_cells_V": {"mean": -0.619, "standard_error": 0.096, "cells": 128, "mean_from_the_stack_with_no_layer": -0.355}, "r2SCAN": {"vacuum_step_hafnia_less_silica_eV": -1.062, "slab_gap_eV": 4.103, "highest_filled_state_shares": {"Si": 0.0, "O": 0.94, "Hf": 0.04, "Li": 0.0, "B": 0.02}, "lowest_empty_state_shares": {"Si": 0.0, "O": 0.44, "Hf": 0.55, "Li": 0.0, "B": 0.01}, "threshold_shift_V": -0.466, "largest_force_left_eV_per_angstrom": 0.067, "dopants": {"B": {"effective_coordination_number": 2.95, "oxygen_bond_angstrom": 1.374, "share_of_its_oxygens_on_Si": 0.12, "share_of_its_oxygens_on_Hf": 0.75}, "Li": {"effective_coordination_number": 3.03, "oxygen_bond_angstrom": 1.974, "share_of_its_oxygens_on_Si": 0.33, "share_of_its_oxygens_on_Hf": 0.83}}, "Si_O_Si_bridges": 46, "oxygens_on_one_Si": 4, "O_O_bonds": 0}, "structure_from_the_learned_potentials": {"cell_angstrom": [10.5, 10.5, 28.0], "elements": "Si O O O O O O O O O Si O Si O O Si Si Si O O O O Si O O O O O Si O O Si O O O Si Si O O O O O O O O Si O Si O O Si Si Si O Si Si Si Si O O Si O O Si O O O Si O O Si O O O Hf Hf Hf O O Hf Hf O O O O Hf O O O Hf O O Hf O O O Hf O O Hf Hf Hf O Hf O O O O Hf O Hf O O O Hf Hf O O O O Hf O Hf O Hf O O O O Hf O O O O O O O Hf O O O O Hf Hf O O Li B O O O B B O O O B B Li B O O", "tags": "101111111000101100001001001001001111110001001000101111111000110011000111211211111111222211121212121221211221222221112122212122121222112111211222111111111111111111", "positions_angstrom": [[6.069, 4.575, 11.804], [1.604, 3.578, 8.456], [8.993, 1.644, 9.46], [0.435, 3.106, 10.656], [7.596, 5.122, 11.604], [8.081, 9.654, 9.639], [7.588, 10.286, 12.118], [5.226, 5.217, 10.592], [5.545, 9.471, 10.477], [5.848, 6.997, 8.819], [1.526, 3.075, 6.923], [8.261, 9.441, 5.192], [9.073, 0.075, 12.757], [1.726, 1.472, 6.858], [9.695, 6.81, 11.693], [0.15, 8.13, 11.598], [8.939, 3.014, 5.838], [4.393, 4.19, 6.865], [9.164, 0.213, 7.315], [5.529, 4.785, 5.807], [4.565, 1.285, 9.944], [5.599, 0.946, 6.021], [9.341, 0.075, 5.698], [4.348, 9.785, 15.743], [7.541, 5.536, 7.376], [2.897, 3.779, 6.26], [3.623, 9.303, 19.031], [0.413, 10.182, 5.436], [8.28, 0.438, 8.636], [1.606, 7.59, 12.063], [4.138, 5.215, 8.098], [7.196, 8.347, 5.824], [1.768, 5.32, 10.74], [7.255, 7.796, 11.452], [0.898, 0.72, 9.64], [10.305, 1.648, 10.406], [1.43, 9.724, 9.31], [5.65, 4.997, 13.31], [1.435, 9.415, 7.676], [3.192, 10.084, 5.788], [8.231, 4.339, 5.135], [8.873, 0.663, 14.228], [5.116, 2.912, 7.561], [6.744, 0.899, 8.35], [8.42, 6.59, 9.5], [7.1, 5.345, 5.817], [7.702, 2.66, 6.862], [7.386, 6.855, 8.32], [2.917, 9.662, 9.956], [7.171, 6.848, 5.137], [1.757, 3.826, 10.077], [4.655, 6.086, 9.373], [4.311, 2.258, 11.185], [5.704, 3.002, 11.622], [4.4, 10.226, 9.614], [8.222, 6.536, 11.102], [7.091, 9.326, 10.912], [1.708, 10.411, 6.419], [7.702, 8.119, 7.354], [9.097, 1.572, 5.046], [4.467, 5.788, 14.082], [3.535, 6.304, 12.783], [4.488, 10.1, 8.017], [6.295, 1.896, 7.159], [0.42, 8.706, 10.092], [9.9, 1.13, 11.864], [5.653, 8.899, 5.842], [4.717, 10.113, 6.407], [10.487, 3.394, 6.349], [3.146, 3.248, 10.667], [2.652, 6.525, 11.409], [3.532, 7.001, 10.117], [4.705, 5.927, 22.953], [8.769, 5.68, 18.584], [9.131, 2.07, 15.626], [6.144, 9.43, 21.427], [2.118, 3.425, 15.536], [3.842, 5.659, 18.944], [1.535, 0.122, 17.166], [7.875, 0.752, 18.782], [2.751, 7.55, 18.805], [6.473, 0.621, 17.24], [8.935, 2.435, 19.209], [9.218, 7.824, 17.343], [2.263, 5.929, 22.902], [0.894, 2.429, 21.421], [9.956, 9.429, 22.953], [5.029, 0.68, 21.135], [1.212, 6.016, 19.226], [5.417, 2.447, 17.444], [8.851, 9.488, 19.094], [10.278, 7.679, 21.139], [5.077, 9.657, 17.608], [5.03, 7.678, 21.14], [6.17, 6.24, 19.3], [10.279, 4.18, 21.137], [10.366, 9.592, 17.578], [2.263, 2.43, 22.895], [1.444, 7.642, 17.146], [8.81, 4.178, 22.53], [6.147, 2.429, 21.432], [7.799, 3.908, 18.764], [9.956, 5.928, 22.953], [7.681, 7.8, 18.728], [6.367, 9.359, 19.247], [5.029, 4.178, 21.139], [2.305, 0.677, 20.94], [1.116, 4.529, 17.158], [0.895, 5.93, 21.427], [2.264, 9.433, 22.9], [3.557, 4.177, 22.527], [7.514, 2.432, 22.909], [7.557, 4.174, 20.946], [0.247, 8.908, 15.577], [2.288, 4.142, 18.734], [10.392, 6.132, 17.483], [7.557, 0.684, 20.946], [6.279, 2.381, 19.274], [7.556, 7.679, 20.945], [4.704, 9.428, 22.951], [3.557, 0.677, 22.525], [4.239, 7.543, 17.253], [6.144, 5.928, 21.429], [0.528, 2.264, 15.749], [3.558, 7.677, 22.528], [7.514, 9.432, 22.9], [1.502, 2.389, 19.276], [2.307, 4.18, 20.941], [4.184, 0.997, 18.086], [8.809, 7.678, 22.529], [9.958, 2.428, 22.95], [10.278, 0.678, 21.135], [9.199, 0.645, 17.183], [3.261, 2.097, 14.586], [4.705, 2.426, 22.954], [3.433, 3.298, 17.286], [1.085, 9.336, 19.306], [2.38, 0.541, 18.826], [7.514, 5.93, 22.902], [5.723, 4.491, 17.906], [9.107, 3.875, 14.732], [2.307, 7.678, 20.945], [0.894, 9.429, 21.425], [8.81, 0.678, 22.53], [0.88, 4.59, 14.321], [3.78, 1.356, 12.392], [1.916, 6.156, 14.135], [1.424, 8.352, 15.865], [6.469, 7.932, 16.92], [3.4, 5.011, 14.966], [5.237, 6.856, 15.092], [3.312, 9.516, 14.931], [5.2, 5.478, 18.671], [9.962, 9.185, 12.624], [2.552, 8.327, 15.114], [9.903, 5.976, 15.523], [5.295, 7.363, 16.372], [3.349, 1.118, 13.664], [9.248, 7.78, 15.278], [10.105, 4.777, 14.795], [7.531, 2.949, 16.945], [2.971, 10.312, 13.894]]}, "structure_after_r2SCAN": {"cell_angstrom": [10.5, 10.5, 28.0], "elements": "Si O O O O O O O O O Si O Si O O Si Si Si O O O O Si O O O O O Si O O Si O O O Si Si O O O O O O O O Si O Si O O Si Si Si O Si Si Si Si O O Si O O Si O O O Si O O Si O O O Hf Hf Hf O O Hf Hf O O O O Hf O O O Hf O O Hf O O O Hf O O Hf Hf Hf O Hf O O O O Hf O Hf O O O Hf Hf O O O O Hf O Hf O Hf O O O O Hf O O O O O O O Hf O O O O Hf Hf O O Li B O O O B B O O O B B Li B O O", "tags": "101111111000101100001001001001001111110001001000101111111000110011000111211211111111222211121212121221211221222221112122212122121222112111211222111111111111111111", "positions_angstrom": [[6.083, 4.449, 11.721], [1.604, 3.578, 8.456], [8.987, 1.633, 9.469], [0.45, 3.033, 10.668], [7.596, 5.049, 11.574], [8.07, 9.617, 9.595], [7.519, 10.24, 12.037], [5.252, 5.149, 10.536], [5.51, 9.392, 10.438], [5.848, 6.997, 8.819], [1.526, 3.075, 6.923], [8.261, 9.441, 5.192], [9.005, -0.029, 12.676], [1.726, 1.472, 6.858], [9.686, 6.712, 11.677], [0.132, 8.033, 11.523], [8.939, 3.014, 5.838], [4.393, 4.19, 6.865], [9.164, 0.213, 7.315], [5.529, 4.785, 5.807], [4.474, 1.214, 9.928], [5.599, 0.946, 6.021], [9.341, 0.075, 5.698], [4.222, 9.436, 15.517], [7.541, 5.536, 7.376], [2.897, 3.779, 6.26], [3.396, 9.008, 18.797], [0.413, 10.182, 5.436], [8.28, 0.438, 8.636], [1.589, 7.525, 12.01], [4.138, 5.215, 8.098], [7.196, 8.347, 5.824], [1.728, 5.282, 10.664], [7.249, 7.734, 11.405], [0.849, 0.621, 9.699], [10.281, 1.595, 10.438], [1.401, 9.65, 9.306], [5.586, 4.775, 13.221], [1.435, 9.415, 7.676], [3.192, 10.084, 5.788], [8.231, 4.339, 5.135], [8.736, 0.41, 14.177], [5.116, 2.912, 7.561], [6.744, 0.899, 8.35], [8.429, 6.553, 9.481], [7.1, 5.345, 5.817], [7.702, 2.66, 6.862], [7.386, 6.855, 8.32], [2.885, 9.569, 9.947], [7.171, 6.848, 5.137], [1.752, 3.769, 10.075], [4.67, 6.063, 9.364], [4.295, 2.184, 11.176], [5.744, 2.882, 11.486], [4.355, 10.156, 9.607], [8.214, 6.465, 11.078], [7.061, 9.261, 10.846], [1.708, 10.411, 6.419], [7.702, 8.119, 7.354], [9.097, 1.572, 5.046], [4.369, 5.543, 13.952], [3.485, 6.142, 12.682], [4.488, 10.1, 8.017], [6.295, 1.896, 7.159], [0.406, 8.562, 10.002], [9.828, 1.112, 11.893], [5.653, 8.899, 5.842], [4.717, 10.113, 6.407], [10.487, 3.394, 6.349], [3.133, 3.209, 10.707], [2.62, 6.464, 11.34], [3.535, 6.959, 10.092], [4.483, 5.605, 22.71], [8.577, 5.38, 18.377], [8.988, 1.85, 15.483], [5.922, 9.108, 21.183], [1.97, 3.168, 15.364], [3.631, 5.346, 18.731], [1.355, -0.238, 16.901], [7.673, 0.474, 18.556], [2.551, 7.245, 18.574], [6.279, 0.334, 17.016], [8.699, 2.172, 18.972], [9.026, 7.51, 17.127], [2.042, 5.607, 22.659], [0.672, 2.108, 21.178], [9.734, 9.107, 22.71], [4.807, 0.358, 20.892], [0.997, 5.719, 18.998], [5.198, 2.146, 17.161], [8.634, 9.187, 18.852], [10.056, 7.358, 20.895], [4.878, 9.379, 17.409], [4.808, 7.356, 20.896], [5.973, 5.886, 19.06], [10.058, 3.858, 20.894], [10.15, 9.288, 17.334], [2.042, 2.108, 22.651], [1.261, 7.327, 16.896], [8.588, 3.856, 22.287], [5.925, 2.107, 21.188], [7.548, 3.641, 18.53], [9.734, 5.607, 22.71], [7.491, 7.492, 18.514], [6.15, 9.041, 19.029], [4.808, 3.856, 20.896], [2.083, 0.355, 20.696], [0.934, 4.239, 16.93], [0.673, 5.608, 21.184], [2.042, 9.111, 22.656], [3.336, 3.855, 22.284], [7.293, 2.11, 22.666], [7.336, 3.853, 20.703], [0.021, 8.564, 15.338], [2.063, 3.838, 18.528], [10.196, 5.831, 17.264], [7.335, 0.363, 20.703], [6.048, 2.088, 19.017], [7.334, 7.357, 20.702], [4.483, 9.106, 22.707], [3.336, 0.356, 22.282], [4.08, 7.23, 17.085], [5.922, 5.606, 21.186], [0.405, 1.994, 15.56], [3.337, 7.356, 22.285], [7.292, 9.111, 22.656], [1.272, 2.071, 19.034], [2.086, 3.859, 20.697], [3.964, 0.7, 17.833], [8.587, 7.357, 22.286], [9.736, 2.106, 22.707], [10.056, 0.357, 20.892], [9.038, 0.388, 17.003], [3.304, 1.798, 14.675], [4.483, 2.105, 22.71], [3.223, 3.018, 17.127], [0.86, 9.028, 19.058], [2.157, 0.237, 18.571], [7.293, 5.608, 22.658], [5.49, 4.185, 17.632], [8.979, 3.56, 14.424], [2.085, 7.357, 20.701], [0.672, 9.107, 21.182], [8.588, 0.357, 22.286], [0.753, 4.342, 14.125], [3.808, 1.31, 12.419], [1.813, 5.891, 13.964], [1.224, 8.071, 15.637], [6.316, 7.646, 16.742], [3.285, 4.728, 14.776], [5.103, 6.613, 14.94], [3.156, 9.253, 14.723], [4.976, 5.158, 18.424], [9.917, 9.125, 12.468], [2.352, 8.096, 14.883], [9.687, 5.646, 15.316], [5.142, 7.09, 16.215], [3.338, 0.922, 13.642], [8.995, 7.418, 15.131], [9.952, 4.485, 14.553], [7.34, 2.685, 16.698], [2.864, 10.126, 13.721]]}, "run_times": ["melt and quench of 2 cells with the learned potential PET-MAD, 64 runs (162 atoms): 2,270 to 5,914 s each on 4 vCPUs (AMD EPYC, Intel Xeon).", "r²SCAN relaxation, 128 runs (162 atoms): 100 to 643 s each on 16 vCPUs (AMD EPYC, Intel Xeon).", "HSE06 single point, 4 runs (162 atoms): 391 to 588 s each on 16 vCPUs (AMD EPYC)."]}